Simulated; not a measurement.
{"formula": "Ba6Tl5", "space_group": "Immm", "property": "Bader charges", "method": {"name": "r²SCAN, with Bader's analysis of the density", "program": "our DFT code", "known_error": "In our tests on over 100 crystals, our DFT code's and VASP's mean charges of an element differed by 0.01 e in the median, and by about 0.3 e at most, in perchlorates, where our DFT code's match a calculation with all the electrons."}, "notes": ["Sites are numbered by element in the order of the structure's list, and are given only where an element's atoms differ by 0.05 e or more.", "A Bader charge is not an oxidation state: in a salt it's usually smaller, and in an alloy it also counts how the atoms share the space.", "Our own script averages the atoms' charges, and gives any maximum of the density on a bond between two like atoms of a non-metal or metalloid to those atoms.", "Electrons between the atoms, as in an electride, count as an atom's unless the density has a maximum there.", "The values leave out spin–orbit coupling."], "caution": "The crystal's structure or ground state is in some doubt; see the notes after the results.", "structure": {"cell": {"a": 6.004, "b": 8.587, "c": 18.007}, "sites": [["Ba", "4g", 0, 0.2465, 0], ["Ba", "8l", 0, 0.2493, 0.3357], ["Tl", "2b", 0, 0.5, 0.5], ["Tl", "4i", 0, 0, 0.1704], ["Tl", "4j", 0.5, 0, 0.329]], "relaxed_in": "r²SCAN", "starting_structure": "a calculated one from the Alexandria database"}, "values": {"mean_charges_e": {"Ba": 1.11, "Tl": -1.33}, "charges_of_unlike_sites_e": {"Tl1": -1.6, "Tl2": -1.09, "Tl3": -1.44}, "mean_basin_volumes_Å3": {"Ba": 34.5, "Tl": 51.5}}, "ground_state": {"method": "r²SCAN", "program": "our DFT code", "energy_above_hull_meV_per_atom": 13, "magnetic_order": "ferrimagnetic"}, "notes_on_the_results": {"notes": ["The remaining notes are on the crystal's structure and ground state.", "DFT often gives a metal weak moments that the real one lacks, so this one's may not be real.", "Spin–orbit coupling takes the ground state's density of states at the Fermi level from 0.43 to 0.54 per eV per atom."]}, "run_times": {"this_property": ["Our DFT code, r²SCAN single point with Bader charges (11 atoms, 192 k-points, spin-polarised): 76 s on 16 vCPUs (Intel Xeon)."]}}